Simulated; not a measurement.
{"title": "Diffusion of Cd through TaC, by Ta vacancies", "series": ["Cd in conducting carbides, on a metal's site", "Guests in TaC, on the Ta site"], "method": "Plane-wave PAW DFT in our DFT code, in a neutral periodic cell of the ideal crystal, of fixed size, at 0 K, with no zero-point energy or spin–orbit coupling. The learned potential PET-OMat-S 1.0 proposed starting structures, and gives none of the values. r²SCAN relaxed them with quicker settings: a 2×2×2 k-mesh, a smearing of 0.2 eV, coarser grids, larger cores for a host's late metals, and plane waves that fade out around 390 eV. r²SCAN's energies are single points at those structures, on a 5×5×5 mesh (interpolated from a coarser one) with that cutoff at 390 eV and a search for lower electronic and magnetic states, and are extrapolated from a smearing of 0.1 eV to none. PBEsol, RPBE and optB86b-vdW gave single points on the coarse mesh, with spin only where r²SCAN has moments and with those structures stretched to each one's own lattice, and take r²SCAN's correction for the mesh. Tantalum has 13 valence electrons.", "search": "The potential found 32 forms and tried 175 paths between them. r²SCAN then made 29 relaxations, screened the saddles that could matter by single points, and made 30 climbing-image elastic bands, from bent starts. No saddle's vibrations were calculated. The search allows one vacancy, within 5.7 Å of the guest, and at most one host atom on a wrong site, so it leaves out clusters of vacancies. This is diffusion through the perfect lattice, while in a real film grain boundaries are often much faster.", "definitions": "The migration barrier is the highest saddle of the lowest path found on which the guest can travel without end, over the defect's lowest form. The pair has to travel as a whole, so the vacancy must also get round the guest, or leave it and come back. A binding energy is positive where the two attract. The activation energies are the highest saddle over the lone guest on its site, with and without the cost of making the vacancy, and hold at low temperature while few guests are paired. But where a vacancy costs less than the binding energy, most guests on these sites are paired in equilibrium, so the one with equilibrium vacancies counts from the pair, and equals the migration barrier. Clusters aren't allowed for. A guest that prefers another sort of site has to pay that difference too. A removed host atom goes to a reservoir at either of two limits. Each is where the host meets that pure element (body-centred cubic Ta; diamond) or, if that comes first, where the other element's vacancies cost nothing. Each method has its own limits, which are named as in r²SCAN. These are outer bounds, which ignore antisites, the host's other compounds and any that the guest would form. A relaxation volume is by how much the defect would swell a free crystal, and directions are on the conventional cell's three axes.", "known_errors": "Against measurements, the main method's activation energies with equilibrium vacancies, taken at a pure element's chemical potential or midway between the two and not at these records' narrower limits, were 51% off on average (2.25 eV, and at worst 101% too high, for Mo in MoSi₂) for 10 cases in TiC, ZrC, NbC, NiAl, MoSi₂, TiSi₂, CoSi₂ and TiN, and 9 were too high. That misses our mark for the values. The other functionals erred alike. The cell's size and the search's limits explain a part. The rest, which wasn't tested, is probably that real samples are off stoichiometry, and diffuse by clusters of defects or along boundaries. So diffusion in a real film may be many decades faster. The barrier wasn't checked apart from the other terms. In tests, a final mesh 1.6 times as dense moved 9 barriers by 0.01 eV on average (0.4% of their size, and 0.03 eV at most), and 21 vacancies' formation energies by 0.03 eV on average (1.4% of their size, and 0.13 eV at most). Cells of twice the size moved 14 barriers by 0.09 eV on average (3.0% of their size, and 0.39 eV at most), and 12 vacancies' formation energies by 0.07 eV on average (2.3% of their size, and 0.29 eV at most). VASP in our DFT code's place moved 7 barriers by 0.01 eV on average (0.3% of their size, and 0.02 eV at most), and 4 vacancies' formation energies by 0.01 eV on average (0.3% of their size, and 0.02 eV at most). The search can miss a lower path or form. Of 53 routes that a test searched again, twice as hard and with other potentials, 4 ended with a saddle or a resting form over 0.1 eV lower, and 2 with one that much higher, by up to 23% of the barrier. Binding energies are less sure in proportion. The denser mesh moved 7 of them by 0.03 eV on average (9% of their size, and 0.06 eV at most), and the larger cells moved 10 by 0.04 eV (10%, and 0.14 eV at most).", "doubts": ["Some of these results are doubtful; see the notes after them."], "host": {"name": "TaC", "structure": "rock salt", "space_group": "Fm-3m (225)", "r²SCAN lattice constants, Å": [4.462, 4.462, 4.462], "r²SCAN bulk modulus, GPa": 336, "supercell": "128 sites, at least 12.62 Å from their images", "formation energy, eV per atom": {"r²SCAN": -0.74, "PBEsol": -0.68, "RPBE": -0.65, "optB86b-vdW": -0.7}, "r²SCAN mean Bader charges, e": {"Ta": 2.01, "C": -2.01}, "r²SCAN chemical potentials, in eV from the pure elements'": {"Ta-rich (where C vacancies cost nothing)": {"Ta": -0.85, "C": -0.63}, "C-rich": {"Ta": -1.48, "C": 0.0}}}, "values": {"migration barrier, eV": {"r²SCAN": 5.15, "PBEsol": 5.36, "RPBE": 4.97, "optB86b-vdW": 5.21}, "vacancy's formation energy, eV": {"against pure Ta": {"r²SCAN": 3.47, "PBEsol": 4.17, "RPBE": 3.37, "optB86b-vdW": 3.87}, "Ta-rich (where C vacancies cost nothing)": {"r²SCAN": 2.62, "PBEsol": 3.23, "RPBE": 2.48, "optB86b-vdW": 3.07}, "C-rich": {"r²SCAN": 1.99, "PBEsol": 2.81, "RPBE": 2.07, "optB86b-vdW": 2.47}}, "activation energy with equilibrium vacancies, eV": {"Ta-rich (where C vacancies cost nothing)": {"r²SCAN": 7.83, "PBEsol": 8.65, "RPBE": 7.5, "optB86b-vdW": 8.33}, "C-rich": {"r²SCAN": 7.2, "PBEsol": 8.22, "RPBE": 7.09, "optB86b-vdW": 7.73}}, "binding energy of the lowest pair, eV": {"r²SCAN": -0.05, "PBEsol": -0.06, "RPBE": -0.05, "optB86b-vdW": -0.05}, "activation energy at a fixed concentration of vacancies, eV": {"r²SCAN": 5.2, "PBEsol": 5.42, "RPBE": 5.02, "optB86b-vdW": 5.26}, "r²SCAN binding energy of a pair 5.46 Å apart, eV": -0.05, "the path's highest hop that moves the guest": {"in which": "the guest moves 2.7 Å", "its top over the lowest pair, eV": {"r²SCAN": 1.32, "PBEsol": 1.3, "RPBE": 1.2, "optB86b-vdW": 1.28}}, "directions": "That barrier is for travel in all three dimensions.", "agreement": "r²SCAN, PBEsol, RPBE and optB86b-vdW put the migration barrier from 4.97 to 5.36 eV, a spread of 8% of r²SCAN's value."}, "rates": {"about": "Each is log₁₀ of a rate in s⁻¹, as ν exp(−E/kT) with that functional's energy. ν is 3.8 THz, the frequency in a sine-shaped well of the limiting hop's r²SCAN height, length and mass. That leaves out the entropy and the number of equivalent hops, which can add two or more decades, and an error of 0.1 eV is 0.75 decades at 400 °C.", "one pair's passages over the highest saddle": {"100 °C": {"r²SCAN": -57.0, "PBEsol": -59.8, "RPBE": -54.6, "optB86b-vdW": -57.8}, "400 °C": {"r²SCAN": -26.0, "PBEsol": -27.6, "RPBE": -24.7, "optB86b-vdW": -26.4}, "800 °C": {"r²SCAN": -11.6, "PBEsol": -12.6, "RPBE": -10.8, "optB86b-vdW": -11.9}}}, "the lowest form, in r²SCAN": {"form": "The guest is on a site of Ta, 0.01 Å from its centre. Empty site: Ta (5.5 Å from the guest).", "guest's nearest atoms' distances, Å": {"C": [2.32, 2.33, 2.33, 2.34, 2.34, 2.34]}, "guest's Bader charge, e": 0.99, "guest's Bader volume, Å³": 11.9, "guest's moment, μB": 0.0, "relaxation volume, Å³": 2.3, "atoms around the guest (x y z from it, Å)": "C 0.00 0.00 2.32; C 0.00 2.33 -0.01; C 2.33 0.00 -0.01; C -2.34 0.00 -0.02; C 0.00 -2.34 -0.02; C -0.01 -0.01 -2.34; Ta -2.24 2.23 -0.02; Ta 0.00 -2.23 2.24; Ta -2.23 0.00 2.24; Ta 2.23 2.23 -0.06; Ta 2.23 -2.24 -0.02; Ta 2.22 0.01 -2.24; Ta 0.01 2.23 -2.24; Ta -2.24 -2.24 -0.01; Ta -2.23 0.00 -2.25; Ta 0.00 -2.23 -2.25; Ta 0.05 2.22 2.28; Ta 2.22 0.05 2.28"}, "the highest saddle, in r²SCAN": {"on a hop in which": "an atom of Ta moves 3.0 Å", "that atom's nearest atoms' distances, Å": {"C": [1.97, 1.98, 2.14, 2.24]}, "guest's nearest atoms' distances, Å": {"C": [2.25, 2.28, 2.33, 2.36, 2.44, 2.51]}, "guest's Bader charge, e": 0.97, "guest's Bader volume, Å³": 12.4, "guest's moment, μB": 0.0, "relaxation volume, Å³": 11.0, "atoms around the guest (x y z from it, Å)": "C 2.23 0.02 -0.33; C -0.03 0.12 2.28; C -0.13 -2.32 -0.22; C -0.15 2.33 -0.27; C -2.43 0.00 -0.22; C -0.14 -0.01 -2.51; Ta -0.05 -2.28 2.02; Ta 2.10 -2.21 -0.20; Ta -0.27 2.43 1.85; Ta 2.14 2.18 -0.29; Ta -2.31 0.01 2.03; Ta -2.35 -2.21 -0.21; Ta 2.08 0.00 -2.50; Ta -2.42 2.22 -0.27; Ta -0.12 2.21 -2.44; Ta -0.14 -2.21 -2.44; Ta -2.35 0.00 -2.44"}, "path": {"about": "Energies here are r²SCAN's with the quicker settings, over form A, which is the lowest with the final ones. These hops can be repeated without end, and each round advances the guest by 1.58 Å along [1 -1 0] on average.", "forms": {"A": {"energy, eV": 0.0, "form": "The guest is on a site of Ta, 0.01 Å from its centre. Empty site: Ta (5.5 Å from the guest)."}, "B": {"energy, eV": 0.22, "form": "The guest is on a site of Ta, 0.23 Å from its centre. Empty site: Ta (2.9 Å from the guest)."}}, "hops": [{"from": "A", "to": "B", "in which": "an atom of Ta moves 3.0 Å", "top, eV": 4.96}, {"from": "B", "to": "B", "in which": "the guest moves 2.7 Å", "top, eV": 1.29}, {"from": "B", "to": "A", "in which": "an atom of Ta moves 3.0 Å", "top, eV": 4.96}]}, "notes_on_the_results": {"doubts": ["A host atom's hop limits the path, and atoms can take wrong sites well under its top. Cycles with two host atoms on wrong sites weren't tried, so the barrier is an upper bound."]}, "run_times": ["r²SCAN relaxation of the perfect supercell, in our DFT code (128 atoms): 65 s on 16 vCPUs (AMD EPYC).", "r²SCAN single points at the full cutoff, on the fine mesh with a search for lower electronic states, and on the coarse mesh, in our DFT code, 2 runs (127 to 128 atoms): 639 to 924 s each on 16 vCPUs (AMD EPYC).", "single points in PBEsol, RPBE, optB86b-vdW, in our DFT code, 2 runs (127 to 128 atoms): 100 to 162 s each on 8 vCPUs (AMD EPYC).", "relaxations of a reference crystal or molecule in each functional, in our DFT code, 8 runs (1 to 8 atoms): 4 to 20 s each on 8 vCPUs (AMD EPYC, AMD EPYC 9755, Intel Xeon 6975P-C).", "a search for forms and paths with the learned potential PET-OMat-S 1.0, which only proposes structures (127 atoms): 3,485 s on 8 vCPUs (AMD EPYC).", "a stretch of the search for the lowest path, which is many r²SCAN relaxations and elastic bands, in our DFT code (127 atoms): 751 s on one H100.", "r²SCAN single points at the full cutoff, on the fine mesh with a search for lower electronic states, and on the coarse mesh, in our DFT code, 6 runs (127 to 128 atoms): 27 to 35 s each on one H100.", "single points in PBEsol, RPBE, optB86b-vdW, in our DFT code, 2 runs (127 to 128 atoms): 13 to 37 s each on one H100.", "a search for single sites' forms with the learned potential PET-OMat-S 1.0, which only proposes structures, 2 runs (127 to 128 atoms): 85 to 352 s each on 4 vCPUs (AMD EPYC, Intel Xeon).", "r²SCAN relaxations of one site, in our DFT code, 2 runs (127 to 128 atoms): 131 to 320 s each on 8 vCPUs (AMD EPYC, AMD EPYC 9755)."]}